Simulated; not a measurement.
{"formula": "MgTa2Ir3", "space_group": "P4/mmm", "property": "electric field gradients and quadrupole couplings", "method": {"name": "r²SCAN", "program": "dft", "known_error": "In our tests on 74 crystals, 83 quadrupole couplings of various elements lay typically 10% from the measured ones, and within 25% four times in five, though small ones can be far off."}, "notes": ["Spin–orbit coupling is left out, which can move the gradients at and beside Ta and Ir. In our tests it moved some heavy elements' by next to nothing, and Bi's in Bi₂Se₃ by over half."], "caution": "Some of these results are doubtful; see the notes after them.", "structure": {"cell": {"a": 2.959, "c": 10.729}, "sites": [["Mg", "1a", 0, 0, 0], ["Ta", "2g", 0, 0, 0.324], ["Ir", "1d", 0.5, 0.5, 0.5], ["Ir", "2h", 0.5, 0.5, 0.1664]], "relaxed_in": "r²SCAN", "starting_structure": "a calculated one from the Alexandria database"}, "values": {"sites": null}, "ground_state": {"method": "r²SCAN", "program": "dft", "energy_above_hull_meV_per_atom": 56, "magnetic_order": "none"}, "notes_on_the_results": {"notes": ["The gradients are for atoms at rest. Vzz is the tensor's principal value of largest size, in 10²¹ V/m², and η its asymmetry. C_Q is the size of eQVzz/h, for ¹⁹¹Ir, which has spin 3/2 and Q = +816 mb (Stone, IAEA, INDC(NDS)-0833, 2021). A site's number counts its element's sites in the structure's order. None is given as a value, since a gradient at Ir didn't settle.", "The gradient at Ir1 didn't settle, since its Vzz of about −0.44 changes by 0.55 on a coarser mesh of k-points.", "At Ir2, Vzz = +12.4 along c and η = 0, so ¹⁹¹Ir has C_Q = 245 MHz and its NQR line at 122 MHz.", "By Löwdin's projections, Ir2's d orbitals hold 8.15 electrons, and dxy + dx²−y² − (dxz + dyz)/2 − dz² is −0.07, with z along the axis of Vzz. These counts move charge from anions to cations, so they compare only between sites with like neighbours, and to about 0.03 electron. A positive imbalance makes Vzz more positive, but uneven p orbitals, which aren't counted, often outweigh it.", "Vzz at other sites: Mg +0.27, Ta +4.34.", "At another element's site that isn't called unsure, a coarser mesh of k-points may change the gradient by up to a quarter, or by 0.04 × 10²¹ V/m² where it is small."]}, "run_times": {"this_property": ["r²SCAN single point with electric field gradients (6 atoms, 4,232 k-points, 800 eV cutoff): 37 s on 16 vCPUs (AMD EPYC).", "r²SCAN single point with electric field gradients (6 atoms, 1,936 k-points, 800 eV cutoff): 83 s on 4 vCPUs (AMD EPYC).", "r²SCAN single point (6 atoms, 972 k-points): 17 s on 4 vCPUs (AMD EPYC).", "Together these used 17 vCPU-minutes."]}}